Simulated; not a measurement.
{"formula": "V2O5", "space_group": "P-1", "property": "refractive index and optical absorption", "method": {"name": "r²SCAN by independent particles, moved to HSE06's gap, without excitons, local fields, phonons or spin–orbit coupling", "program": "dft", "known_error": "In our tests on 54 crystals with direct gaps over 1.2 eV, it missed the refractive index measured below the gap by 3% on average, while Abbe numbers were about a quarter too high, and absorption near the edge was often only half the measured."}, "notes": ["The onsets share the error of HSE06's gap. In our tests on 25 oxides of early transition metals to which it gave 2 to 4 eV, HSE06 missed the measured gap, mostly an edge of absorption, by 0.4 eV on average, and was usually too wide.", "Coordinates of k are in the reciprocal axes of the conventional cell.", "The remaining notes are on the crystal's structure and ground state.", "A crystal with this formula and space group has been made, but this one began from another, predicted structure, and needn't have the same arrangement of atoms.", "In our tests on thirteen oxides of pentavalent V, the gap in r²SCAN was from 13% narrower than the measured one to 30% wider, and more often wider."], "caution": "The crystal's structure or ground state is in some doubt; see the notes after the results.", "values": {"refractive_index_at_long_wavelengths": 2.22, "electronic_permittivity": 4.95, "refractive_index_at_589_nm": 2.34, "refractive_index_at_589_nm_by_polarisation": {"at 29° from a": 2.08, "at 20° from c": 2.34, "at 41° from b": 2.58}, "birefringence_at_long_wavelengths": 0.414, "birefringence_at_589_nm": 0.493, "abbe_number": 13, "onset_of_direct_absorption_at_1_per_μm_eV": 3.54, "onset_above_band_gap_eV": 0.1, "onset_of_direct_absorption_at_10_per_μm_eV": 3.73, "direct_absorption_at_589_nm_per_μm": 0, "efficiency_of_an_ideal_solar_cell_0.5_μm_thick_by_direct_absorption_percent": 1.0}, "measured": ["Measured on V2O5 (Pmmn): electronic permittivity 4.", "Measured on V2O5 (Pmmn): refractive index 2.42."], "structure": {"cell": {"a": 5.143, "b": 5.467, "c": 6.927, "alpha": 101.28, "beta": 93.96, "gamma": 89.91}, "sites": [["V", "2i", -0.0011, 0.4672, 0.3023], ["V", "2i", 0.2831, 0.1378, 0.0237], ["O", "2i", 0.0463, 0.8349, 0.8626], ["O", "2i", 0.1124, 0.3063, 0.7997], ["O", "2i", 0.2173, 0.5778, 0.522], ["O", "2i", 0.3458, 0.413, 0.1658], ["O", "2i", 0.4568, 0.9364, 0.1495]], "relaxed_in": "r²SCAN", "starting_structure": "a calculated one from the Open Quantum Materials Database"}, "ground_state": {"method": "r²SCAN", "program": "dft", "energy_above_hull_meV_per_atom": 100, "magnetic_order": "none"}, "notes_on_the_results": {"notes": ["Every transition is moved up by 1.13 eV, which makes the least direct gap 3.54 eV, as in HSE06. The band gap in HSE06 is 3.44 eV, and without phonons nothing is absorbed between the two.", "The transition across r²SCAN's least direct gap, at a point near k = (−0.43, 0.11, 0.1), is weak: its Kane energy 2|p|²/m is 0.17 eV, as a mean over polarisations. No transition at that point up to 3.0 eV higher has a mean Kane energy of 1 eV.", "Some polarisation reaches 1 per μm at 3.54 eV, and at 3.70 eV all of them do, a spread of 0.15 eV. The first polarisation lies at 51° from b and the last at 34° from a, 85° apart.", "Up to 11 eV, the mean ε₂, smoothed by 0.1 eV, has peaks of 6.5 at 5.2 eV and 6.0 at 7.6 eV.", "The remaining notes are on the crystal's structure and ground state.", "The crystal lies 100 meV per atom above another structure of this formula, one from our own calculations in space group P4/n.", "Another structure of this formula, a measured one (COD 2020756) in space group Pmmn, lies 88 meV per atom below the crystal."]}, "run_times": {"this_property": ["HSE06 single point with band energies (14 atoms, 54 k-points, bands at 9 k-points): 25 s on 16 vCPUs (AMD EPYC).", "r²SCAN single point with independent-particle optics, 2 runs (14 atoms, 80 k-points): 30 s (1 k-point for the optics, 41 empty bands) and 5.7 min (62 empty bands, k·p interpolation between the k-points) on 4 vCPUs (AMD EPYC).", "Together these used 31 vCPU-minutes."]}}